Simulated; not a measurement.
{"formula": "Na2BiScS4", "space_group": "P2/m", "property": "spin–orbit splittings at the band edges", "method": {"name": "r²SCAN with spin–orbit coupling", "program": "dft", "known_error": "In our tests on 11 semiconductors with no atom heavier than tellurium, r²SCAN's split-off energies were typically 5% under the measured ones (in Carrier and Wei, arXiv:cond-mat/0403409), while its gaps are usually too narrow, and its spin splittings have had only one test against measurement (Sakano et al., arXiv:1205.3005)."}, "notes": ["The bands, and so the gap, were made self-consistent with spin–orbit coupling, with no atom moved.", "The crystal has an inversion, which with time reversal keeps every level twofold, so no band's spins are split.", "Coordinates of k are in the reciprocal axes of the conventional cell.", "The remaining notes are on the crystal's structure and ground state.", "Without spin–orbit coupling, the gap in r²SCAN of a compound of Pb, Bi or Po can be far wider than the real one, as it is in PbTe and Bi₂Te₃.", "With spin–orbit coupling a gap in r²SCAN is usually too narrow, so it needn't be nearer the real one than the gap without."], "values": {"r²SCAN_gap_without_the_coupling_eV": 2.07, "r²SCAN_gap_with_the_coupling_eV": 1.91, "valence_top_at": "zone-boundary point k = (0.5, 0, 0)", "conduction_bottom_at": "near k = (0, 0, 0.33)", "valence_spin_splitting_meV": 0, "valence_spin_splitting_coefficient_α_eV_Å": 0, "conduction_spin_splitting_meV": 0, "conduction_spin_splitting_coefficient_α_eV_Å": 0}, "structure": {"cell": {"a": 6.835, "b": 3.898, "c": 6.996, "beta": 108.68}, "sites": [["Na", "1a", 0, 0, 0], ["Na", "1e", 0.5, 0.5, 0], ["Bi", "1f", 0, 0.5, 0.5], ["Sc", "1g", 0.5, 0, 0.5], ["S", "2m", 0.2635, 0, 0.7309], ["S", "2n", 0.2757, 0.5, 0.2799]], "relaxed_in": "r²SCAN", "starting_structure": "a calculated one from the Alexandria database"}, "ground_state": {"method": "r²SCAN", "program": "dft", "energy_above_hull_meV_per_atom": 19, "magnetic_order": "none"}, "notes_on_the_results": {"notes": ["Without the coupling, neither edge is a threefold level that lies clear of the other bands, so no split-off energy is given."]}, "run_times": {"this_property": ["r²SCAN+SOC single point with band energies (8 atoms, 54 k-points, with a search for the band edges over many further k-points): 8 s on 16 vCPUs (Intel Xeon)."]}}